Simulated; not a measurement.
{"formula": "ZnFe2O4", "space_group": "Fd-3m", "property": "surface energy and band edges", "of": {"face": "(1 0 0)", "terminations": ["Zn, with 2 O at 0.97 Å beneath it as cut", "2 O, with 2 Fe at 0.09 Å beneath it as cut"]}, "method": {"name": "r²SCAN+U (U = 2.5 eV on Fe) on a slab", "program": "dft"}, "notes": ["The cut breaks 11.2 Fe–O (2.03 Å) and 5.6 Zn–O (1.97 Å) bonds per nm², for the two new faces together.", "The slab's two sides differ, so its energy and stress are their means, and any pair of numbers is in the order of the terminations.", "With a U, the d or f electrons at a face may have several states, and no other was sought.", "The slab is bare and stoichiometric. A learned potential (PET-OMat) chose its cut.", "The remaining notes are on the crystal's structure and ground state.", "In our tests on oxides, the gap in r²SCAN with a U missed measured ones by 0.5 eV on average, and was about as often too wide as too narrow.", "r²SCAN+U can choose the wrong magnetic order, or give one to a crystal that really has none."], "caution": "Some of these results are doubtful; see the notes after them.", "structure": {"origin_choice": 2, "cell": {"a": 8.449}, "sites": [["Zn", "8a", 0.125, 0.125, 0.125], ["Fe", "16d", 0.5, 0.5, 0.5], ["O", "32e", 0.26, 0.26, 0.26]], "relaxed_in": "r²SCAN+U (U = 2.5 eV on Fe)", "starting_structure": "a measured one from the Crystallography Open Database", "slab": {"atoms": 84, "thickness_A": 25.4, "surface_cell": {"a": 5.97, "b": 5.97, "gamma": 90.0}}}, "values": {"mean_surface_energy_J_per_m2": null, "ionisation_energy_eV": null, "electron_affinity_eV": null}, "ground_state": {"method": "r²SCAN+U", "program": "dft", "energy_above_hull_meV_per_atom": 0, "magnetic_order": "antiferromagnetic"}, "notes_on_the_results": {"notes": ["As cut, the slab has an electric field inside, from a polar cut or from charge that passes between its sides, and it wasn't relaxed. Another termination of this face needn't have one. Such a field tilts a slab's levels, and makes its energy depend on its thickness. So its figures are unreliable, and none is given as a value."], "on_the_method": {"known_error": "None applies, since it gives no value."}}, "run_times": {"this_property": ["The learned potential PET-OMat, first guess at the structure, which DFT may not use (28 atoms): 14 s on 4 vCPUs (AMD EPYC).", "The learned potential PET-OMat, screening and relaxations of candidate slabs, 5 runs: from 61 s (at most 96 atoms, 1 face) to 3.8 min (at most 96 atoms, 5 faces) on 16 vCPUs, summing to 12 min.", "r²SCAN+U single point, 12 runs (spin-polarised): from 32 s (56 atoms, 6 k-points, cell with vacuum) to 12 min (84 atoms, 60 k-points, cell with vacuum) on 16 vCPUs (AMD EPYC), summing to 51 min.", "r²SCAN+U single point, 2 runs (28 atoms, spin-polarised): 28 s (48 k-points) and 37 s (40 k-points) on 4 vCPUs (AMD EPYC).", "r²SCAN+U single point, 2 runs (140 atoms, 60 k-points, spin-polarised, cell with vacuum): 14 to 15 min each on 32 vCPUs (AMD EPYC).", "r²SCAN+U single point (28 atoms, 800 k-points, spin-polarised): 5 s on one H100 GPU.", "r²SCAN+U single point (28 atoms, 60 k-points, spin-polarised): 30 s on 4 vCPUs (Intel Xeon 6975P-C).", "r²SCAN+U relaxation in a fixed cell, 7 runs (spin-polarised, cell with vacuum): from 51 s (56 atoms, 6 k-points, 6 steps) to 12 min (84 atoms, 49 k-points, 5 steps) on 16 vCPUs (AMD EPYC), summing to 31 min.", "r²SCAN+U relaxation in a fixed cell (140 atoms, 28 k-points, spin-polarised, cell with vacuum, 4 steps): 9.4 min on 32 vCPUs (AMD EPYC).", "HSE06 single point with band energies (28 atoms, 32 k-points, bands at 2 k-points, spin-polarised): 3.0 min on 16 vCPUs (Intel Xeon).", "r²SCAN+U single point with band energies (28 atoms, 32 k-points, bands at 1 k-point, spin-polarised): 22 s on 4 vCPUs (AMD EPYC).", "r²SCAN+U single point with band energies (84 atoms, 12 k-points, bands at 22 k-points, spin-polarised, cell with vacuum): 3.7 min on 16 vCPUs (AMD EPYC).", "HSE06 single point (84 atoms, 8 k-points, spin-polarised, cell with vacuum): 10 min on 32 vCPUs (AMD EPYC).", "HSE06 single point, 2 runs (56 atoms, spin-polarised, cell with vacuum): 4.0 min (6 k-points) and 12 min (16 k-points) on 16 vCPUs (AMD EPYC).", "Together these used 57 vCPU-hours and 5 s of an H100.", "These runs were for 5 cuts of its faces together."]}}